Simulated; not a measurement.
{"property": "migration barrier, by several methods", "host": "SiC", "host_structure": "3C", "defect": "interstitial N", "charge": 1, "unpaired_electrons": 2, "definition": "The highest point of the lowest path that was found on which the guest can travel without end in at least one direction, counted from the defect's lowest form (a form is a relaxed local minimum), at a fixed charge and spin. As for diffusion in equilibrium, the path needn't pass through that form, though a guest that starts there has to get out of it first. The guest may take a host atom's site while that atom stays beside it (within 3.3 Å for the lowest form, unless the path has a lower one, and about 4.7 Å on the way, or 0.3 Å more in the larger cell). It leaves out the energy to form the defect, and any trapping at others. That path is r²SCAN's, for travel in all three dimensions. A rough first look in r²SCAN tried the charges +3, +1, 0 and −1. This one was taken as the lowest of those over part of the gap. It needn't be the stable one at a given Fermi level.", "in_every_method": "The structures are r²SCAN's, in fixed supercells on the host's r²SCAN lattice, and the other methods' values are at those. A method shares the doubts of those that it builds on. There is no zero-point, thermal or spin–orbit term, and the two functionals have no added dispersion term. The number of unpaired electrons is held. A charged cell has a uniform background, and no correction, which would nearly cancel in a barrier.", "check_against_measurements": "Only the two functionals were set against measurements of anything like this defect. The search can miss a lower form or path, which no later method would mend, and a measured barrier can include trapping or be along a harder direction.", "methods": [{"method": "r²SCAN", "program": "dft", "how": "Plane-wave PAW DFT, on the host's r²SCAN lattice, with the supercell fixed and all atoms free. Forms were relaxed from many starts and joined by climbing-image elastic bands, in r²SCAN at 420 eV, in 128 sites with one mean-value k-point. The search then went on from its low forms and hops in 250 sites with one mean-value k-point. In all it took 238 relaxations and 194 bands in r²SCAN. r²SCAN's barrier is from single points on the deciding structures, at 520 eV with 2×2×2 k-points. Those runs were made earlier, and aren't among the times below.", "known_error": "It missed 10 loosely measured barriers of interstitials, most in nitrides, by 0.43 eV on average (at worst 1.15 too low).", "doubts": ["Some of these results are doubtful; see the notes after them."], "barrier_eV": 2.69, "notes_on_the_results": {"doubts": ["If the spin changes on the way, to 0 unpaired electrons, the barrier in r²SCAN could be as low as 1.42 eV. The crossing between the spins wasn't calculated.", "If the spin changes on the way, to 0 unpaired electrons, the barrier in HSE06 could be as low as 1.19 eV. The crossing between the spins wasn't calculated. That was in the earlier runs, in which HSE06 also relaxed the structures."]}}, {"method": "HSE06", "program": "dft", "how": "r²SCAN's value, plus the change from r²SCAN to HSE06 in self-consistent single points, in 128 sites at 520 eV with one mean-value k-point.", "known_error": "With its own structures it did about as well as r²SCAN on those.", "barrier_eV": 2.71}, {"method": "RPA+ on r²SCAN's orbitals", "program": "dft", "how": "r²SCAN's value, plus the change from r²SCAN to exact exchange with random-phase correlation and a local short-range correction, evaluated once on r²SCAN's orbitals. That is for the whole cell of 128 sites at 500 eV, without the cores' correlation, at the one k-point (½, ½, 0).", "known_error": "It wasn't checked on this sort of defect, and was no nearer than r²SCAN to other guests' measured barriers. Another k-point moved its change by up to 0.24 eV in a test with a small gap, and by 0.03 or less in four others.", "barrier_eV": 2.68, "each_run_with_its_scf": ["32.8 minutes on 32 vCPUs, with 30 GiB", "33.0 minutes on 32 vCPUs, with 30 GiB"]}, {"method": "RPA+ on HSE06's orbitals", "program": "dft", "how": "HSE06's value, plus the change from HSE06 to exact exchange with random-phase correlation and a local short-range correction, evaluated once on HSE06's orbitals. That is for the whole cell of 128 sites at 500 eV, without the cores' correlation, at the one k-point (½, ½, 0).", "known_error": "It wasn't checked on this sort of defect, and was no nearer than r²SCAN to other guests' measured barriers. Other k-points moved its change by up to 0.05 eV in five hops in Si and Ge.", "barrier_eV": 2.71, "each_run_with_its_scf": ["40.4 minutes on 60 vCPUs, with 49 GiB", "42.9 minutes on 60 vCPUs, with 49 GiB"]}, {"method": "CCSD(T) embedded in RPA+", "program": "dft", "how": "The value in RPA+ on HSE06's orbitals, plus the change when coupled cluster with singles, doubles and perturbative triples replaces it for 36 electrons on and around 1 N, 4 C and 6 Si, in the same cell and at the same k-point. It keeps about 8 to 11 virtual natural orbitals for each occupied one, with an MP2 correction for more. The rest of the crystal stays in RPA+.", "known_error": "It wasn't checked on this sort of defect, and was no nearer than r²SCAN to other guests' measured barriers. A larger region or more virtual orbitals moved it by up to 0.03 eV in five simple closed-shell hops.", "doubts": ["Some of these results are doubtful; see the notes after them."], "barrier_eV": 2.7, "each_run_with_its_scf_and_rpa": ["44.6 minutes on 60 vCPUs, with 52 GiB", "80.2 minutes on 60 vCPUs, with 53 GiB"], "notes_on_the_results": {"doubts": ["The region's orbitals weren't clearly set apart from the rest in both structures, so the two regions may not be alike."]}}], "warnings_in_those_runs": {"correlation_precision": "With these settings, the correlated method runs partly below double precision."}, "structures": {"about": "r²SCAN's places in the smaller cell, in Å, of the atoms near the change, at the minimum and then at the saddle, where like atoms are paired by nearness. The saddle needn't lie beside the minimum, so the arrows needn't show a single hop, and an atom's periodic image may be nearer to the guest than the place that is shown. A star marks CCSD(T)'s region.", "unit_cell_ang": [[4.356, 0.0, 0.0], [0.0, 4.356, 0.0], [0.0, 0.0, 4.356]], "supercell_ang": [[0.0, 8.713, 8.713], [8.713, 0.0, 8.713], [8.713, 8.713, 0.0]], "atoms": ["N* 0.00 0.00 0.00 → -0.91 -0.24 -0.18", "C* 0.00 0.00 1.33 → 0.01 0.21 0.77", "Si* -1.18 -1.18 -0.57 → -1.36 -1.75 -0.62", "Si* 1.18 1.18 -0.57 → 1.15 1.20 -0.37", "C* 0.01 -2.23 -1.50 → 0.07 -2.36 -1.52", "C* -2.14 -2.14 0.73 → -2.27 -2.35 0.82", "C* -2.23 0.01 -1.50 → -2.17 0.17 -1.42", "Si* 1.18 -1.18 2.05 → 1.07 -1.09 1.82", "Si* -1.19 1.19 2.05 → -1.12 1.21 1.90", "Si* -1.10 -3.30 -2.55 → -1.09 -3.36 -2.60", "Si* -3.27 -3.27 -0.35 → -3.34 -3.36 -0.34", "C 2.23 -0.01 -1.50 → 2.15 0.00 -1.42", "C -0.01 2.23 -1.50 → 0.02 2.23 -1.44", "Si -3.30 -1.10 -2.55 → -3.23 -1.13 -2.48", "Si -1.10 1.10 -2.57 → -1.05 1.16 -2.55", "Si -3.27 1.08 -0.34 → -3.30 1.16 -0.30", "C -0.01 -2.22 3.00 → -0.02 -2.17 2.91", "C -2.22 -0.01 3.00 → -2.17 0.01 2.91", "C 2.22 0.01 3.00 → 2.16 0.01 2.92", "C 0.01 2.22 3.00 → 0.02 2.21 2.95", "C -2.18 -4.35 -1.43 → -2.19 -4.39 -1.44", "C -2.16 2.16 0.77 → -2.19 2.23 0.77", "Si 1.08 -3.27 -0.34 → 1.12 -3.33 -0.34", "Si -1.07 -3.26 1.84 → -1.09 -3.33 1.87", "C 2.14 2.14 0.73 → 2.20 2.21 0.77", "Si 1.10 -1.10 -2.57 → 1.08 -1.10 -2.52", "C 2.16 -2.16 0.77 → 2.15 -2.18 0.73", "C -2.18 -2.18 -3.62 → -2.16 -2.19 -3.61", "C -4.35 -2.18 -1.43 → -4.36 -2.19 -1.41", "Si 1.10 1.10 4.06 → 1.09 1.09 4.02", "Si -1.10 -1.10 4.06 → -1.09 -1.08 4.01", "Si -3.26 -1.07 1.84 → -3.27 -1.10 1.83", "C 0.00 -4.35 0.75 → 0.00 -4.38 0.75"]}, "run_times": ["r²SCAN single point, in the DFT code, 2 runs (129 atoms): 17 to 18 s each on 16 vCPUs (AMD EPYC).", "HSE06 single point, in the DFT code, 2 runs (129 atoms): 64 to 92 s each on 16 vCPUs (AMD EPYC).", "RPA+ single point on r²SCAN's orbitals, in the DFT code, 2 runs (129 atoms): 1,971 to 1,979 s each on 32 vCPUs (AMD EPYC).", "RPA+ single point on HSE06's orbitals, in the DFT code, with no result, 2 runs (129 atoms): 751 to 884 s each on 32 vCPUs (AMD EPYC).", "RPA+ single point on HSE06's orbitals, in the DFT code, 2 runs (129 atoms): 2,423 to 2,577 s each on 60 vCPUs (Intel Xeon).", "CCSD(T) within RPA+ single point on HSE06's orbitals, in the DFT code, with no result, 2 runs (129 atoms): 923 to 962 s each on 32 vCPUs (AMD EPYC).", "CCSD(T) within RPA+ single point on HSE06's orbitals, in the DFT code, 2 runs (129 atoms): 2,679 to 4,810 s each on 60 vCPUs (AMD EPYC, Intel Xeon)."]}